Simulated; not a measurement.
{"formula": "Ba3SrAg4", "space_group": "Pm", "property": "electric field gradients and quadrupole couplings", "method": {"name": "r²SCAN", "program": "dft", "known_error": "In our tests on 74 crystals, 83 quadrupole couplings of various elements lay typically 10% from the measured ones, and within 25% four times in five, though small ones can be far off."}, "notes": ["The gradients are for atoms at rest. Vzz is the tensor's principal value of largest size. A coupling is the size of eQVzz/h, for the isotope's tabulated quadrupole moment Q (Stone, IAEA, INDC(NDS)-0833, 2021). A site's number counts its element's sites in the structure's order."], "caution": "Some of these results are doubtful; see the notes after them.", "structure": {"cell": {"a": 6.583, "b": 4.916, "c": 8.659, "beta": 90.61}, "sites": [["Ba", "1a", 0, 0, 0], ["Ba", "1a", 0.2375, 0, 0.4944], ["Ba", "1b", 0.5004, 0.5, 0.8598], ["Sr", "1b", 0.737, 0.5, 0.3594], ["Ag", "1a", 0.4932, 0, 0.1517], ["Ag", "1a", 0.7531, 0, 0.6358], ["Ag", "1b", 0.2599, 0.5, 0.2151], ["Ag", "1b", 0.9768, 0.5, 0.7044]], "relaxed_in": "r²SCAN", "starting_structure": "a calculated one from the Materials Project"}, "values": {"sites": {"Ba1": {"Vzz_1e21_V_per_m2": -5.27, "asymmetry": 0.99, "isotope": "137Ba", "quadrupole_coupling_size_MHz": 30.1, "highest_NQR_line_MHz": 17.3}, "Ba2": {"Vzz_1e21_V_per_m2": 5.37, "asymmetry": 0.84, "Vzz_axis": "at 64° to its shortest bond (to Ag)", "isotope": "137Ba", "quadrupole_coupling_size_MHz": 30.6, "highest_NQR_line_MHz": 17.0}, "Ba3": {"Vzz_1e21_V_per_m2": 5.92, "asymmetry": 0.96, "Vzz_axis": "towards a neighbouring Ag", "isotope": "137Ba", "quadrupole_coupling_size_MHz": 33.8, "highest_NQR_line_MHz": 19.3}, "Sr": {"Vzz_1e21_V_per_m2": 3.3, "asymmetry": 0.73, "isotope": "87Sr", "quadrupole_coupling_size_MHz": 24.4, "highest_NQR_line_MHz": 3.88}, "Ag1": {"Vzz_1e21_V_per_m2": -5.43, "asymmetry": 0.87}, "Ag2": {"Vzz_1e21_V_per_m2": -5.5, "asymmetry": 0.81}, "Ag3": {"Vzz_1e21_V_per_m2": 6.55, "asymmetry": 0.16}, "Ag4": {"Vzz_1e21_V_per_m2": 6.27, "asymmetry": 0.6}}}, "ground_state": {"method": "r²SCAN", "program": "dft", "energy_above_hull_meV_per_atom": 4, "magnetic_order": "none"}, "notes_on_the_results": {"notes": ["At Sr, Ag1, Ag2, Ag3 and Ag4, a coarser mesh of k-points may change the gradient by up to a quarter, or by 0.04 × 10²¹ V/m² where it is small.", "Where the asymmetry is near 1, Vzz's sign and axis say little."]}, "run_times": {"this_property": ["r²SCAN single point with electric field gradients, 2 runs (8 atoms): 36 s (700 k-points) and 58 s (1,386 k-points) on 16 vCPUs (AMD EPYC)."]}}